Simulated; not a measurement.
{"formula": "Nb2CrMn5B2", "space_group": "P4/mbm", "property": "plasma frequency and Fermi velocity", "method": {"name": "r²SCAN", "program": "The DFT code and BoltzTraP2 26.3.1", "known_error": "In our tests on 28 metals, its plasma frequencies missed the measured ones by 13% in the median and were mostly too high, most of all in the magnets Fe and FeSn, at 1.7 and 2.6 times the measured."}, "notes": ["BoltzTraP2 interpolated the bands from 106 irreducible k-points. The sums over the Fermi surface are at 300 K, without spin–orbit coupling. The plasma frequency is Drude's, unscreened. All electrons are taken to have one mean free path λ, which isn't calculated. Correlations that make electrons heavier are left out.", "These are the figures of the magnetic order that is given, and can change much with that order.", "The remaining notes are on the crystal's structure and ground state.", "r²SCAN puts the magnetic metals Cr, Fe and Co too low in energy beside many of their compounds, so one that has been made can seem unstable, most of all where that element is among its competing phases.", "r²SCAN can give a metal moments that are too large, or that the real one lacks, and can choose the wrong order."], "values": {"plasma_frequency_eV": 2.95, "rms_fermi_velocity_1e5_m_per_s": 2.58, "resistivity_times_mean_free_path_1e-16_ohm_m2": 16.5, "lowest_plasma_frequency_eV": 1.72, "highest_plasma_frequency_eV": 4.5, "resistivity_times_mean_free_path_along_best_axis_1e-16_ohm_m2": 8.13, "resistivity_times_mean_free_path_along_worst_axis_1e-16_ohm_m2": 34.3, "spin_polarisation_of_current_percent": 41}, "structure": {"cell": {"a": 8.622, "c": 3.169}, "sites": [["Nb", "4g", 0.1718, 0.6718, 0], ["Cr", "2a", 0, 0, 0], ["Mn", "2c", 0, 0.5, 0.5], ["Mn", "8j", 0.0672, 0.2155, 0.5], ["B", "4g", 0.3789, 0.8789, 0]], "relaxed_in": "r²SCAN", "starting_structure": "a calculated one from the Alexandria database"}, "ground_state": {"method": "r²SCAN", "program": "dft", "energy_above_hull_meV_per_atom": 127, "magnetic_order": "ferrimagnetic"}, "notes_on_the_results": {"notes": ["The plasma frequency is 1.72 eV in the ab plane and 4.50 along c, with a root mean square of 2.95.", "The resistivity times λ is 34.3 × 10⁻¹⁶ Ω m² in the ab plane and 8.13 along c, with a harmonic mean of 16.5.", "The mean plasma frequency is 2.48 eV for the majority spin and 1.60 eV for the minority spin, which add in squares. In these sums the two spins have 0.26 and 0.33 states per eV and atom, with root-mean-square velocities of 3.28 and 1.87 × 10⁵ m/s. With one relaxation time, the current's spin polarisation is 41%, in favour of the majority spin."]}, "run_times": {"this_property": ["r²SCAN single point with band energies, 3 runs (20 atoms, 352 k-points, spin-polarised): from 18 s (bands at 50 k-points) to 76 s (bands at 320 k-points) on 16 vCPUs, summing to 2.0 min.", "BoltzTraP2, band interpolation and Boltzmann transport, 2 runs (20 atoms, 25 bands): 6 s (50 irreducible k-points) and 6 s (106 irreducible k-points) on 4 vCPUs (Intel Xeon).", "Together these used 33 vCPU-minutes."]}}